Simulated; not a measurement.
{"formula": "K2Mn3Te4", "space_group": "Ibam", "property": "relaxed structure and formation energy", "method": {"name": "r²SCAN+rVV10", "program": "dft"}, "notes": ["A learned potential took the relaxation's first steps, and DFT finished it. No distortion of lower symmetry was looked for, except any that an order of spins or orbitals brings, so the crystal may be unstable against one.", "The values with spin–orbit coupling rest on a further run, with no atom moved and the spins started along c. All the others leave it out.", "The hull is built from a list of measured and predicted phases of these elements, in the same method. Most of those were relaxed by a learned potential and then loosely by DFT, which in a few left the potential's cell as it was.", "In our tests the cohesive energies of 22 transition metals missed by 0.4 eV per atom on average, and a compound carries its elements' errors in proportion.", "A label such as Mn1 counts that element's sites, in the structure's order.", "The formation energy is relative to bcc K, antiferromagnetic δ-Mn (lower in r²SCAN+rVV10 than its usual form) and trigonal Te.", "Without a U, the gap in r²SCAN+rVV10 of a compound with moments on an open d shell can be several times too narrow.", "r²SCAN+rVV10 can choose the wrong magnetic order, or give one to a crystal that really has none."], "structure": {"cell": {"a": 6.219, "b": 12.348, "c": 14.727}, "sites": [["K", "8j", 0.2433, 0.3737, 0], ["Mn", "4a", 0, 0, 0.25], ["Mn", "8g", 0, 0.2544, 0.25], ["Te", "16k", 0.2408, 0.1273, 0.1397]], "relaxed_in": "r²SCAN+rVV10", "before_relaxation": {"source": "a guess, made by putting other elements into another crystal's structure, and relaxing or resizing it with learned potentials", "space_group": "Ibam", "cell": {"a": 6.467, "b": 12.708, "c": 15.134}, "sites": [["K", "8j", 0.2415, 0.3717, 0], ["Mn", "4a", 0, 0, 0.25], ["Mn", "8g", 0, 0.264, 0.25], ["Te", "16k", 0.2319, 0.1292, 0.1409]]}}, "values": {"formation_energy_eV_per_atom": -0.887, "energy_above_hull_meV_per_atom": 0, "cohesive_energy_eV_per_atom": 3.36, "band_gap_eV": 1.83, "gap_is_direct": false, "least_direct_gap_eV": 1.9, "density_g_per_cm3": 4.42, "volume_Å3_per_atom": 31.42, "magnetic_order": "antiferromagnetic", "kind_of_order_is_decided_in_this_method": true, "net_moment_μB_per_formula_unit": 0.0, "formation_energy_with_spin_orbit_eV_per_atom": -0.879, "band_gap_with_spin_orbit_eV": 1.75, "dimensions_of_bonding": 3, "is_polar": false, "nearest_neighbours_Å": {"Mn–Te": 2.71, "K–Te": 3.67}, "neighbours": {"K": "8 Te at 3.67 to 3.75 Å [KTe₈ cube]", "Mn1": "4 Te at 2.71 Å and 2 Mn at 3.14 Å [MnTe₄ tetrahedron, angles 106 to 113°]", "Mn2": "4 Te (2 at 2.71 and 2 at 2.72 Å) and 3 Mn (2 at 3.11 and 1 at 3.14 Å) [MnTe₄ tetrahedron, angles 106 to 115°]", "Te": "3 Mn (2 at 2.71 and 1 at 2.72 Å) and 4 K at 3.67 to 3.75 Å"}, "lowest_mixture_of_other_formulas": [{"formula": "K2MnTe2", "space_group": "Ibam", "share_of_atoms": 0.556, "formation_energy_eV_per_atom": -1.073, "structure_is_from": "the Materials Project"}, {"formula": "MnTe", "space_group": "P4/nmm", "share_of_atoms": 0.444, "formation_energy_eV_per_atom": -0.568, "structure_is_from": "our own calculations"}], "energy_above_that_mixture_meV_per_atom": -39}, "notes_on_the_results": {"notes": ["Through its 4 Te, Mn1 shares edges with 2 Mn, and corners with 4 Mn (Mn–Te–Mn 106°). Through its 4 Te, Mn2 shares edges with 3 Mn, and corners with 2 Mn (Mn–Te–Mn 106°). That count leaves out K.", "The MnTe in the mixture lies 12 meV per atom below its usual form, which is in space group P6_3/mmc (COD 1537607).", "Another structure of this formula, one built by analogy with a form of K₂Mn₃S₄, in space group P2/c, is level with the crystal, and has nearly the same volume.", "The band gap is indirect, from a point near k = (0, 0.4, 0) to the zone-boundary point k = (0, 0, 1). The least direct gap lies at a point near k = (0, 0.13, 0). Here k is in the reciprocal axes of the conventional cell."], "on_the_method": {"known_error": "On compounds with a large volume per atom in our tests, it missed measured formation enthalpies by 0.06 eV per atom and volumes by 1.7% on average. Its competing phases and elements may have used any of our builds. Put on one zero, their energies agreed within 0.13 meV per atom in nine of ten, but about one magnetic run in fifty ended in another state."}}, "run_times": {"relaxation_and_ground_state": ["The learned potential PET-OMat, first guess at the structure, which DFT may not use (18 atoms): 8 s on 4 vCPUs (AMD EPYC).", "r²SCAN+rVV10 single point, 31 runs (spin-polarised): from 11 s (18 atoms, 45 k-points, light settings) to 58 s (18 atoms, 96 k-points) on 16 vCPUs, summing to 13 min.", "r²SCAN+rVV10 relaxation, 2 runs (18 atoms, spin-polarised): 37 s (45 k-points, 4 steps) and 41 s (24 k-points, 5 steps) on 16 vCPUs.", "r²SCAN+rVV10 single point with band energies, 4 runs (18 atoms, spin-polarised): from 38 s (16 k-points, bands at 11 k-points) to 2.2 min (81 k-points, bands at 60 k-points) on 16 vCPUs (Intel Xeon), summing to 5.4 min.", "r²SCAN+rVV10+SOC single point with band energies (18 atoms, 16 k-points, bands at 11 k-points): 62 s on 16 vCPUs (Intel Xeon).", "Together these used 5.6 vCPU-hours."]}}